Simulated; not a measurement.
{"formula": "C8H12O5", "space_group": "P-1", "property": "band gap", "method": {"name": "HSE06, without phonons or spin–orbit coupling, but for the values that name the coupling", "program": "dft", "known_error": "In our tests on crystals of molecules or rare-gas atoms, HSE06's gap was 2 to 4.6 eV narrower than our G₀W₀'s and 3.8 narrower than one measured band gap, though 0.3 above one edge of absorption."}, "notes": ["Coordinates of k are in the reciprocal axes of the conventional cell."], "values": {"band_gap_eV": 4.43, "gap_type": "direct", "valence_top_at": "zone-boundary point k = (0.5, 0, 0)", "conduction_bottom_at": "zone-boundary point k = (0.5, 0, 0)", "least_direct_gap_eV": 4.43, "band_gap_with_spin_orbit_eV": 4.43}, "structure": {"cell": {"a": 5.763, "b": 5.849, "c": 14.39, "alpha": 91.41, "beta": 98.76, "gamma": 118.45}, "sites": [["C", "2i", 0.0158, 0.0394, 0.1603], ["C", "2i", 0.0904, 0.8555, 0.1616], ["C", "2i", 0.1522, 0.2813, 0.229], ["C", "2i", 0.2047, 0.9791, 0.9126], ["C", "2i", 0.2056, 0.437, 0.6257], ["C", "2i", 0.3395, 0.1078, 0.5741], ["C", "2i", 0.4033, 0.4902, 0.1985], ["C", "2i", 0.4154, 0.3485, 0.6393], ["H", "2i", 0.0147, 0.3171, 0.8896], ["H", "2i", 0.0145, 0.3569, 0.2364], ["H", "2i", 0.0188, 0.2843, 0.6424], ["H", "2i", 0.1704, 0.4711, 0.552], ["H", "2i", 0.1518, 0.9492, 0.588], ["H", "2i", 0.2541, 0.8722, 0.2149], ["H", "2i", 0.2701, 0.6182, 0.6699], ["H", "2i", 0.312, 0.1461, 0.5007], ["H", "2i", 0.351, 0.5544, 0.1318], ["H", "2i", 0.4763, 0.1862, 0.018], ["H", "2i", 0.4654, 0.592, 0.812], ["H", "2i", 0.496, 0.0521, 0.588], ["O", "2i", 0.233, 0.2182, 0.3195], ["O", "2i", 0.2697, 0.8058, 0.9147], ["O", "2i", 0.3242, 0.1897, 0.9741], ["O", "2i", 0.3355, 0.4585, 0.3829], ["O", "2i", 0.4641, 0.2869, 0.7332]], "relaxed_in": "r²SCAN+rVV10", "starting_structure": "a measured one from the Crystallography Open Database"}, "ground_state": {"method": "r²SCAN+rVV10", "program": "dft", "energy_above_hull_meV_per_atom": 312, "band_gap_eV": 3.23, "magnetic_order": "none"}, "notes_on_the_results": {"notes": ["The conduction bands are as low at a point near k = (0.4, −0.11, 0.07), to within 0.01 eV.", "Spin–orbit coupling doesn't change the gap in r²SCAN on this structure, and so is taken not to change HSE06's.", "The remaining notes are on the crystal's structure and ground state.", "Its volume ends 6% smaller than in the measured structure from which it began. The calculation leaves out thermal and zero-point expansion."]}, "run_times": {"this_property": ["HSE06 single point with band energies (50 atoms, 16 k-points, bands at 6 k-points): 22 s on 16 vCPUs (AMD EPYC).", "r²SCAN single point, 2 runs (50 atoms): 6 s (24 k-points) and 18 s (112 k-points) on 16 vCPUs (AMD EPYC).", "r²SCAN single point with band energies, 2 runs (50 atoms, 24 k-points): 11 s (bands at 61 k-points) and 20 s (bands at 103 k-points) on 16 vCPUs (AMD EPYC).", "r²SCAN+SOC single point with band energies (50 atoms, 24 k-points, with a search for the band edges over many further k-points): 23 s on 16 vCPUs (AMD EPYC).", "Together these used 27 vCPU-minutes.", "Of these, the runs added for a study of the band edges with spin–orbit coupling (methods run: r²SCAN, r²SCAN+SOC) used 21 vCPU-minutes.", "A calculation may also rest on runs that weren't added for it."]}}